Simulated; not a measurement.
{"formula": "PbSnI4", "space_group": "C2/m", "property": "band gap", "method": {"name": "HSE06, without phonons or spin–orbit coupling, but for the values that name the coupling", "program": "dft", "known_error": "In our tests on ten halides of Tl or Pb, HSE06 without spin–orbit coupling missed the measured gap by 0.3 eV on average, either way."}, "notes": ["The change that spin–orbit coupling makes to the gap is from HSE06 made self-consistent with it.", "In our tests on five halides of Tl or Pb, HSE06's gap with the coupling was 0.4 to 1.0 eV narrower than the measured one.", "Coordinates of k are in the reciprocal axes of the conventional cell."], "values": {"band_gap_eV": 2.55, "gap_type": "direct", "valence_top_at": "zone-boundary point k = (1, 0, 0)", "conduction_bottom_at": "zone-boundary point k = (1, 0, 0)", "least_direct_gap_eV": 2.55, "band_gap_with_spin_orbit_eV": 1.99, "least_direct_gap_with_spin_orbit_eV": 1.99}, "structure": {"cell": {"a": 16.118, "b": 4.516, "c": 7.825, "beta": 119.05}, "sites": [["Pb", "2a", 0, 0, 0], ["Sn", "2d", 0, 0.5, 0.5], ["I", "4i", 0.1324, 0, 0.4701], ["I", "4i", 0.3667, 0, 0.0378]], "relaxed_in": "r²SCAN+rVV10", "starting_structure": "a calculated one from the Alexandria database"}, "ground_state": {"method": "r²SCAN+rVV10", "program": "dft", "energy_above_hull_meV_per_atom": 0, "band_gap_eV": 2.19, "band_gap_with_spin_orbit_eV": 1.66, "magnetic_order": "none"}, "run_times": {"this_property": ["HSE06 single point with band energies (6 atoms, 45 k-points, bands at 5 k-points): 14 s on 16 vCPUs (AMD EPYC).", "HSE06 single point (6 atoms, 16 k-points): 4 s on 16 vCPUs (AMD EPYC).", "HSE06+SOC single point (6 atoms, 16 k-points): 24 s on 16 vCPUs (AMD EPYC).", "Together these used 11 vCPU-minutes."]}}